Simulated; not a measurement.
{"formula": "La2Co3RuAs4", "space_group": "P-4m2", "property": "altermagnetism and spin splitting", "method": {"name": "r²SCAN", "program": "dft", "known_error": "Its classing of a given order agreed with a second analysis for all 137 antiferromagnets in our tests, so it is as sure as the calculated order and structure."}, "notes": ["The remaining notes are on the crystal's structure and ground state.", "r²SCAN puts the magnetic metals Cr, Fe and Co too low in energy beside many of their compounds, so one that has been made can seem unstable, most of all where that element is among its competing phases.", "r²SCAN can give a metal moments that are too large, or that the real one lacks, and can choose the wrong order."], "structure": {"cell": {"a": 4.212, "c": 9.582}, "sites": [["La", "2g", 0, 0.5, 0.2587], ["Co", "1a", 0, 0, 0], ["Co", "2g", 0, 0.5, 0.6099], ["Ru", "1b", 0.5, 0.5, 0], ["As", "1c", 0.5, 0.5, 0.5], ["As", "1d", 0, 0, 0.5], ["As", "2g", 0, 0.5, 0.8627]], "relaxed_in": "r²SCAN", "starting_structure": "a calculated one from the Alexandria database"}, "values": {"is_altermagnet": false, "largest_spin_moment_within_a_sphere_μB": 0.96}, "ground_state": {"method": "r²SCAN", "program": "dft", "energy_above_hull_meV_per_atom": 116, "magnetic_order": "antiferromagnetic"}, "notes_on_the_results": {"notes": ["In the calculated order, spins are opposed in half of the Co1–Co1 pairs at 4.21 Å and in all at 5.96 Å. An element's sites are numbered as they come in the structure. The real crystal's pattern can be another.", "It isn't an altermagnet, since a translation takes one spin's atoms to the other's, which makes the two spins' bands the same at every k-point. None of the orders that were searched is one."]}}